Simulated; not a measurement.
{"material": "amorphous Ti₅₁Pb₄₀Nb₉ oxide", "nominal_atomic_percent": {"Nb": 3.4, "O": 62.19, "Pb": 15.12, "Ti": 19.28}, "how_its_cells_were_made": "The learned potential PET-MAD-S 1.6 cooled 6 melts of about 100 atoms (starting temperature 3200 to 3900 K) at 69 to 85 K/ps, with its pressure corrected to DFT's, to 45% of their starting temperature, and then to 300 K in a few ps. VASP, in r²SCAN+rVV10 without spin, then relaxed each glass's atoms and volume at 0 K. Springs kept the hot anions from pairing. So fast a quench leaves more disorder than a real glass has, and the composition may really crystallise or unmix.", "cell": "Number 3 of 6. One cell's values scatter about the glass's.", "atoms_in_the_cell": {"Nb": 2, "O": 60, "Pb": 15, "Ti": 20}, "structure": {"method": "A learned potential's quench, last relaxed in r²SCAN+rVV10 by our DFT code.", "cubic_cell_side_angstrom": 11.25, "positions_angstrom": {"Nb": [[9.46, 5.41, 4.16], [2.42, 0.78, 9.56]], "O": [[10.56, 9.71, 3.28], [8.34, 10.5, 0.1], [6.22, 1.45, 4.44], [3.2, 5.43, 8.9], [2.68, 1.17, 0.18], [9.16, 3.13, 0.02], [6.36, 4.85, 1.99], [4.06, 0.71, 8.81], [2.14, 5.04, 0.08], [2.44, 4.5, 4.0], [6.97, 8.12, 10.79], [5.0, 9.36, 4.7], [0.99, 0.2, 8.5], [9.19, 5.35, 6.09], [0.58, 7.34, 11.12], [4.06, 3.37, 0.78], [10.26, 8.98, 9.48], [8.34, 4.01, 8.38], [7.69, 6.43, 3.9], [1.57, 7.9, 8.88], [5.65, 3.98, 9.22], [4.76, 8.78, 9.11], [9.36, 10.84, 7.61], [6.24, 8.75, 7.11], [9.57, 0.94, 9.98], [10.44, 6.98, 4.15], [8.13, 6.86, 8.74], [2.02, 7.36, 4.42], [0.64, 5.21, 8.97], [1.86, 9.95, 4.04], [9.29, 4.99, 2.19], [1.74, 5.21, 6.31], [8.77, 8.61, 1.56], [6.25, 4.15, 6.6], [1.97, 2.74, 9.53], [4.22, 6.31, 6.46], [4.61, 6.29, 3.85], [3.57, 3.54, 7.2], [3.33, 7.51, 11.14], [7.94, 3.79, 4.47], [2.39, 10.06, 10.33], [0.22, 9.09, 6.07], [6.14, 7.94, 2.02], [1.54, 1.92, 4.62], [7.48, 9.89, 8.87], [4.19, 0.09, 3.09], [6.85, 10.55, 2.55], [10.88, 4.08, 4.25], [9.64, 0.7, 1.73], [1.2, 3.04, 1.59], [7.56, 5.2, 10.97], [0.75, 2.99, 6.97], [7.41, 10.66, 5.36], [8.94, 2.21, 6.45], [8.75, 8.4, 6.35], [5.78, 6.37, 8.62], [0.08, 10.02, 0.45], [7.56, 2.38, 1.81], [5.19, 9.99, 0.46], [6.85, 1.43, 10.66]], "Pb": [[6.16, 1.77, 8.59], [4.72, 5.38, 11.23], [8.53, 1.51, 4.08], [1.71, 0.71, 2.75], [3.65, 8.92, 2.96], [5.52, 3.51, 4.37], [8.46, 8.79, 3.93], [0.02, 0.31, 6.5], [6.81, 6.72, 6.19], [0.98, 5.19, 2.13], [10.29, 2.98, 9.17], [3.95, 8.78, 6.82], [10.53, 7.32, 7.39], [5.16, 1.29, 1.08], [9.23, 7.1, 11.11]], "Ti": [[8.16, 3.76, 6.41], [2.36, 3.11, 0.22], [1.79, 6.31, 9.91], [8.04, 4.06, 1.24], [4.64, 4.86, 7.79], [0.59, 8.74, 4.39], [5.74, 10.95, 4.0], [3.93, 9.08, 10.66], [9.95, 10.17, 1.52], [2.98, 5.97, 5.01], [6.14, 6.39, 2.89], [0.75, 8.91, 10.24], [7.86, 9.86, 6.89], [6.56, 8.13, 9.02], [7.26, 5.21, 9.2], [9.15, 10.5, 9.45], [6.9, 9.39, 0.99], [8.49, 1.37, 0.33], [1.86, 4.14, 7.89], [1.16, 3.55, 5.14]]}}, "density": {"method": "The volume that VASP's r²SCAN+rVV10 gave after the learned potential's quench.", "known_error": "It was 4% from the measured density (root mean square) in 45 oxide glasses and dense films.", "g_per_cm3": 6.08}, "thermal_conductivity": {"method": "Calculated by the harmonic theory of Allen and Feldman, in r²SCAN+rVV10 without spin, by our plane-wave PAW DFT code. That relaxed the cell's atoms again at its volume, to 0.003 eV/Å, and found its force constants by perturbation theory, at 500 eV and Γ. They were interpolated to 4×4×4 wavevectors, with the long-ranged forces of the Born charges. A mode's diffusivity sums its couplings to the others by the heat flux, and we gave that sum's delta function a Gaussian's standard deviation of 1 meV, which is four spacings of the lower half of the modes. The modes have Bose–Einstein statistics, and the structure is frozen at every temperature. Anharmonicity, the long free paths of sound waves, any electrons' heat and a film's interfaces are left out.", "known_error": "It usually reads low, and it failed its check on films. For about 55 bulk oxide glasses at room temperature, it gave a median 0.8 of the measured value, and 0.65 to 1.1 for eight in ten. About a quarter of those were measured as diffusivities, which we multiplied by our own heat capacities. For 19 oxide and nitride films the median was 0.8 too, but that range was 0.5 to 1.6, and it predicted the changes between one laboratory's films no better than assuming none. In–Zn and In–Ga–Zn oxides read 0.45 to 0.75, and no oxide of Hf or Zr could be checked. Other temperatures are nearly unchecked, and the cold values can be much lower still, as Si₃N₄'s was at 100 K.", "cautions": ["Some of these results are doubtful; see the notes after them."], "at_300_k_w_per_m_k": 0.669, "along_x_y_and_z_at_300_k_w_per_m_k": [0.645, 0.692, 0.67], "by_temperature_w_per_m_k": {"100 K": 0.325, "150 K": 0.456, "200 K": 0.551, "250 K": 0.62, "300 K": 0.669, "400 K": 0.731, "500 K": 0.765, "600 K": 0.786}, "notes_on_the_results": {"cautions": ["In this cell, some interpolated modes away from Γ are imaginary, and are left out."]}}, "dielectric_response": {"method": "Perturbation theory in r²SCAN+rVV10 by our DFT code, on a shifted 2×2×2 mesh, with the ions' part from the harmonic modes at Γ. One soft mode can dominate that part in a cell.", "known_error": "These weren't themselves checked against measurements. In 356 oxide cells both constants were a median 2% above those of a method in VASP, whose static constant erred by about 25% against measured oxides. That one was 1.6 to 1.8 times too high for five of nine films with much La or Zr, and only 0.4 to 0.6 of the four highest measured constants, those of Nb₂O₅, SrTa₂O₆, LaLuO₃ and a bismuth borate.", "electronic_dielectric_constant": 5.09, "static_dielectric_constant": 33.2, "mean_born_charges_e": {"Nb": 6.07, "O": -2.63, "Pb": 3.3, "Ti": 4.82}}, "run_times": ["r²SCAN+rVV10 relaxation, perturbation theory with a field and Allen–Feldman sums in our DFT code (97 atoms): 655 s on 16 vCPUs (AMD EPYC)."]}